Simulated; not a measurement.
{"formula": "CsCeS2", "space_group": "R-3m", "property": "orbital make-up of the electronic states", "method": {"name": "r²SCAN+rVV10, with Löwdin's projections of the states", "program": "our DFT code", "known_error": "In our tests on 61 crystals, our DFT code and VASP agreed within 0.05 eV on a centre and 1 point on a share nine times in ten, but another choice of orbitals often changes a share by 10 to 60% of itself, and typically moves a centre by 0.1 eV, or by 0.3 for an early metal's d and 0.7 for a metal's p."}, "notes": ["Our DFT code projects the states on free atoms' orbitals, made orthogonal by Löwdin's method, and our own script averages over energy, so counts and shares are approximate.", "A shell's centre is the mean energy of the middle 80% of its filled states, over all its element's atoms, and its marks are the means around their 10% and 90% points. Its count includes its share of the bonds, so a formally empty shell has one too.", "Energies are from the valence-band top, and states are counted down to −12 eV, or −17 for Cs 5p, Ce 5d and S 3p. A shell may have gaps between its marks, so its centre is a mean and needn't be a level. Weight in a distant band can pull a mark far out, and the centre too.", "The shares of the highest filled and the lowest empty state are means over any states that are degenerate with them. Those within 0.3 eV can differ, since a flatter band nearby can outweigh that state.", "The rest of the states lies in shells that aren't named, such as most elements' outer s, or in no orbital, as between the atoms. Most metals' empty p shells aren't projected on, so their neighbours' counts and shares take in part of that weight.", "The empty d shell of Cs isn't projected on, so the other atoms' shares take in part of that weight.", "The d shell of Ce is wide enough to take in part of the neighbours' states, so its weight in the filled states can be too high.", "These states are calculated without spin–orbit coupling, which would split Ce 4f and Cs 5p.", "The remaining notes are on the crystal's structure and ground state.", "r²SCAN leaves the 4f electron of trivalent Ce at the Fermi level, which can make an insulator a metal. A partly filled 4f shell has several states in r²SCAN, and a calculation can end in one that is up to 0.1 eV per atom above the lowest.", "Beside the open 4f shell of trivalent Ce, Eu or Yb, the gap in r²SCAN+rVV10 usually opens at the 4f levels, and was 4 to 8 times too narrow in our tests on five oxides.", "r²SCAN+rVV10 can choose the wrong magnetic order, or give one to a crystal that really has none."], "caution": "The crystal's structure or ground state is in some doubt; see the notes after the results.", "values": {"filled_shells": {"Cs 5p": {"electrons_per_atom": 6.0, "centre_eV": -9.64, "lower_mark_eV": -10.1, "upper_mark_eV": -9.4}, "Ce 5d": {"electrons_per_atom": 1.7, "centre_eV": null, "lower_mark_eV": null, "upper_mark_eV": -2.7}, "Ce 4f": {"electrons_per_atom": 1.2, "centre_eV": -0.31, "lower_mark_eV": -2.5, "upper_mark_eV": 0.0}, "S 3p": {"electrons_per_atom": 4.9, "centre_eV": -2.99, "lower_mark_eV": -3.8, "upper_mark_eV": -2.3}}, "shares_within_0.3_eV_of_the_valence_band_top_percent": {"Ce 4f": 99, "Ce 5d": 1}, "shares_within_0.3_eV_of_the_conduction_band_bottom_percent": {"Ce 4f": 70, "Ce 5d": 20, "S 3p": 2, "the rest": 9}, "shares_of_the_highest_filled_state_percent": {"Ce 4f": 100}, "shares_of_the_lowest_empty_state_percent": {"Ce 5d": 62, "S 3p": 5, "the rest": 33}, "other_spins_edge_below_the_valence_band_top_eV": 2.07, "other_spins_edge_above_the_conduction_band_bottom_eV": 0.12, "top_and_bottom_have_opposite_spins": false}, "structure": {"cell": {"a": 4.258, "c": 24.072}, "sites": [["Cs", "3a", 0, 0, 0], ["Ce", "3b", 0, 0, 0.5], ["S", "6c", 0, 0, 0.2292]], "relaxed_in": "r²SCAN+rVV10", "starting_structure": "a calculated one from the Materials Project"}, "ground_state": {"method": "r²SCAN+rVV10", "program": "our DFT code", "energy_above_hull_meV_per_atom": 0, "magnetic_order": "ferromagnetic", "kind_of_order_is_decided_in_this_method": false}, "notes_on_the_results": {"notes": ["Part of Ce 5d lies far down, among the s bands, which pull its lower mark down to −12.6 eV, and can pull its centre too, which comes out at −4.31 eV, so neither is given as a value.", "The highest energy at which Cs 5p holds most of the states is −9.29 eV, and the next band begins 4.95 eV above that.", "The remaining notes are on the crystal's structure and ground state.", "The magnetic order is undecided, since the lowest states are too close to rank with confidence.", "The gap depends on the order: in r²SCAN+rVV10 and on the same k-points, another state, with opposed spins and no net moment, has a gap that is 0.05 eV wider."]}, "run_times": {"this_property": ["Our DFT code, r²SCAN+rVV10 single point with density of states (4 atoms, 8×8×8 k-mesh, 15×15×15 k-mesh for the density of states, spin-polarised): 22 s on 16 vCPUs (AMD EPYC)."]}}